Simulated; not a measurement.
{"film": "porous organosilicate glass (SiCOH) with two methyl groups to three Si", "guest": "Mg", "method": "Plane-wave PAW DFT in our DFT code, at Γ, in fixed periodic cells with one added atom of the guest. Many starts were proposed by a learned potential, and r²SCAN found every structure here, with a cutoff of 330 eV, coarse grids and a held total spin. Energies are single points at those structures, with a free spin and the program's search for lower electronic states, in r²SCAN, r²SCAN+rVV10 and PBEsol at 570 eV, and in HSE06 and DD-PBE0 at 510 eV. (The cutoffs are smooth, and the program's warnings quote their upper ends, 10% higher.) Another method may prefer another site, spin or path than r²SCAN's. DD-PBE0 is PBE0 with 1/ε∞ of exact exchange, here 0.54. A full shell with a wide gap was tested for a magnetic state only in r²SCAN. There is no spin–orbit coupling, and no thermal or zero-point term. A cell's highest filled and lowest empty Kohn–Sham levels are given where they lie at the guest, shifted for its images, which can put them outside the gap.", "cells": "The film is modelled by 5 periodic cells, with no surface, which were chosen from 12 for a low energy and a wide gap. Each was built from chosen groups, with no dangling bond, by Wooten, Winer and Weaire's bond switching on our own rough springs, at a chosen 1.12 g/cm³ and around a pore about 1 nm wide, so its chemistry is assumed, and a deposited film has more defects. The learned potential PET-MAD-S 1.6 then relaxed each, with or without a brief anneal, and kept whichever of 50 or more local disturbances lowered it, and r²SCAN+rVV10 relaxed it to zero stress. This record uses 3 of them.", "check_against_measurements": "We found no measured energy of solution or charge level to check these against. Ten ions' bonds in silica, two silicate glasses and As₂Se₃ were a mean of 3.7% from those in X-ray absorption, and mostly too long, which missed our mark of 3%. The measured ions have compensating charges nearby, which these lack, and six are in a glass of another composition.", "known_errors": "Cells scatter by a median 0.14 eV, and in 10 trials another seed's first search moved the stablest energy by a mean of 0.15 eV (each about 6% of a typical one), and at worst by 0.65 eV. In cells four times as large, 9 energies at charge +1 moved by a mean of 0.02 eV (about 1%), 16 at +2 by 0.10 eV (2%), and 10 at higher charges by 0.25 eV (5%), and at worst by 0.53 eV. About a tenth of charged sites have a potential that is centred away from the guest, and can be further off. VASP's r²SCAN, at the same structures, differed from 21 energies of solution by a mean of 0.04 eV (1.5%). A search twice as hard found a site over 0.1 eV lower for 16 of 81 charges, and ended that much higher for 3. Real films have rarer and deeper sites, and other defects, than a few small cells do, and their density may differ.", "film_alone": {"atoms_in_a_cell": {"Si": 27, "C": 18, "O": 45, "H": 54}, "density_g_per_cm3": 1.29, "r²SCAN_permittivity_at_Γ_as_a_median_of_three_cells": {"static": 2.59, "optical": 1.85}, "gap_at_Γ_eV": {"r²SCAN": 6.39, "r²SCAN+rVV10": 6.26, "PBEsol": 5.65, "HSE06": 7.02, "DD-PBE0": 10.24}}, "definitions": "An energy of solution is that of moving one atom from its own crystal (hcp Mg, relaxed in each semilocal method on a dense mesh), or from the vacuum, to the lowest site found in a cell. Any electrons go to or from the middle of that method's gap. A real contact sets another Fermi level, and each eV higher adds the charge × 1 eV, so a negative energy needn't mean that the metal dissolves. A charge is the whole cell's, and needn't be the guest's oxidation state. Its images are corrected by Kumagai and Oba's scheme. Charges from 0 to +2 were tried. A learned potential relaxed over 100 starts in a cell, in its voids and its bonds, and at each charge r²SCAN relaxed the lowest few and some others. The guest replaces no atom, so a slow reaction with the film could end lower. A charge has values only if r²SCAN leaves no loose electron, hole or spin in the film in at least half of the cells, though the film's own bonds may take up or give a pair of electrons. A level under 0 or over the gap lies in a band. Two of the film's atoms count as bonded up to 0.33 Å over their covalent radii's sum, unless both are Si, Ge, B or P and they share two or more N, O or C neighbours. A bond is listed as broken or made only if their distance also changes by over 0.5 Å, and a metal's contacts with metals, Si or Ge aren't listed.", "stablest_charge_at_mid-gap": {"r²SCAN": "+2", "r²SCAN+rVV10": "+2", "PBEsol": "+2", "HSE06": "+2", "DD-PBE0": "+2"}, "its_mean_energy_of_solution_eV": {"from_its_crystal": {"r²SCAN": 0.83, "r²SCAN+rVV10": 0.62, "PBEsol": 0.7}, "from_the_free_atom": {"r²SCAN": -0.88, "r²SCAN+rVV10": -1.19, "PBEsol": -1.02, "HSE06": -1.29, "DD-PBE0": -2.39}}, "mean_charge_levels_over_the_valence_edge_eV": {"r²SCAN": {"+2/0": 3.27}, "r²SCAN+rVV10": {"+2/0": 3.29}, "PBEsol": {"+2/0": 3.02}, "HSE06": {"+2/0": 3.95}, "DD-PBE0": {"+2/0": 6.11}}, "methods_agree_on": {"the_stablest_charge": true, "the_sign_from_its_crystal": true, "the_sign_from_the_free_atom": true}, "by_charge": {"0": {"mean_from_its_crystal_eV": {"r²SCAN": 0.97, "r²SCAN+rVV10": 0.94, "PBEsol": 1.09}, "mean_from_the_free_atom_eV": {"r²SCAN": -0.73, "r²SCAN+rVV10": -0.87, "PBEsol": -0.62, "HSE06": -0.41, "DD-PBE0": -0.4}, "r²SCAN_lowest_sites": {"cell 1": {"from_its_crystal_eV": 0.93, "film's_bonds_changed": {"broken": {"C–H": 1}}, "neighbours_Å": "H 1.75, C 2.14, O 2.21, O 2.24", "guest's_Bader_charge_e": 1.65, "cell's_moment_μB": 0, "highest_filled_level": {"over_the_film's_valence_edge_eV": 2.44, "share_on_the_guest": 0.09}, "atoms_within_3.6_Å_of_the_guest_xyz": "H -0.78 -0.22 -1.55; C 0.64 1.66 1.18; O -0.93 -1.40 1.44; O 1.30 -1.77 0.42; H 0.46 1.38 2.23; H -0.05 2.49 0.96; Si 0.37 -2.40 1.64; Si 2.33 2.20 0.99; Si -2.46 -1.45 2.08"}, "cell 2": {"from_its_crystal_eV": 1.01, "film's_bonds_changed": {"broken": {"Si–O": 1}}, "neighbours_Å": "O 1.86, O 1.98, O 2.00, O 2.17, O 2.23", "guest's_Bader_charge_e": 1.76, "cell's_moment_μB": 0, "highest_filled_level": {"over_the_film's_valence_edge_eV": 3.37, "share_on_the_guest": 0.0}, "atoms_within_3.6_Å_of_the_guest_xyz": "O -0.11 1.76 0.58; O -1.59 -0.85 -0.83; O -0.36 -1.50 1.27; O 1.96 -0.80 -0.50; O 0.71 0.69 -2.00; Si 2.28 0.34 -1.67; Si -1.80 -2.23 0.37; H 1.84 1.65 1.85; Si -2.59 -0.10 -1.87; Si 0.79 -2.26 2.15; Si -1.06 2.98 0.93; Si -0.28 1.58 -2.96; H -2.93 -0.36 1.68; H 2.38 2.40 -0.43; Si 2.39 -2.41 -0.37; O -1.71 0.84 -2.87; O 1.58 -1.14 3.03"}, "cell 3": {"from_its_crystal_eV": 0.98, "film's_bonds_changed": {"broken": {"C–H": 1}}, "neighbours_Å": "H 1.74, C 2.16, O 2.22, O 2.29", "guest's_Bader_charge_e": 1.66, "cell's_moment_μB": 0, "highest_filled_level": {"over_the_film's_valence_edge_eV": 2.4, "share_on_the_guest": 0.09}, "atoms_within_3.6_Å_of_the_guest_xyz": "H -0.98 -1.43 -0.13; C 2.11 0.43 0.10; O -0.80 1.68 -1.21; O -1.16 1.56 1.22; H 2.55 0.03 -0.82; H 2.24 1.52 0.07; Si -1.34 2.66 0.00; O 0.12 0.44 -3.27; O -1.30 -0.26 3.05; Si 3.00 -0.24 1.50; Si -0.50 1.86 -2.83; Si -1.89 1.17 2.64; O 2.12 -0.08 2.90"}}}, "+1": {"mean_from_its_crystal_eV": {"r²SCAN": 0.98, "r²SCAN+rVV10": 0.84, "PBEsol": 0.98}, "mean_from_the_free_atom_eV": {"r²SCAN": -0.73, "r²SCAN+rVV10": -0.97, "PBEsol": -0.74, "HSE06": -0.8, "DD-PBE0": -1.35}, "r²SCAN_lowest_sites": {"cell 1": {"from_its_crystal_eV": 0.88, "charge_correction_in_that_eV": 0.49, "film's_bonds_changed": "none", "neighbours_Å": "O 2.10, O 2.22, O 2.23", "guest's_Bader_charge_e": 1.05, "cell's_moment_μB": 1.0, "guest's_Hirshfeld_moment_μB": 0.68, "highest_filled_level": {"over_the_film's_valence_edge_eV": 2.49, "share_on_the_guest": 0.61}, "lowest_empty_level": {"over_the_film's_valence_edge_eV": 4.33, "share_on_the_guest": 0.46}, "atoms_within_3.6_Å_of_the_guest_xyz": "O 0.65 -1.98 0.26; O -1.31 -1.10 1.41; O 1.95 0.77 0.77; H -0.67 2.21 1.70; Si -0.30 -2.41 1.57; Si 1.78 2.36 1.30; O 2.94 -1.22 -0.63; H 0.86 -0.02 -3.13; Si 2.08 -2.55 -0.34; C 0.23 2.46 2.28; Si 3.40 0.09 0.23"}, "cell 2": {"from_its_crystal_eV": 0.98, "charge_correction_in_that_eV": 0.48, "film's_bonds_changed": "none", "neighbours_Å": "O 2.14, O 2.14, O 2.18", "guest's_Bader_charge_e": 1.07, "cell's_moment_μB": 1.0, "guest's_Hirshfeld_moment_μB": 0.64, "highest_filled_level": {"over_the_film's_valence_edge_eV": 2.76, "share_on_the_guest": 0.6}, "lowest_empty_level": {"over_the_film's_valence_edge_eV": 4.57, "share_on_the_guest": 0.42}, "atoms_within_3.6_Å_of_the_guest_xyz": "O 1.89 0.26 0.98; O -1.32 1.17 1.21; O 0.91 1.90 -0.56; Si 2.32 1.72 0.31; O 1.76 -2.29 0.68; Si -2.44 1.82 0.15; O -1.56 2.47 -1.05; H 0.17 -2.51 -1.82; Si 2.42 -1.17 1.63; Si -0.07 3.11 -1.11; O -3.31 0.60 -0.38; O 0.03 0.56 3.35; Si -1.21 1.47 2.87"}, "cell 3": {"from_its_crystal_eV": 1.07, "charge_correction_in_that_eV": 0.5, "film's_bonds_changed": "none", "neighbours_Å": "O 2.16, O 2.20, O 2.21", "guest's_Bader_charge_e": 1.05, "cell's_moment_μB": 1.0, "guest's_Hirshfeld_moment_μB": 0.7, "highest_filled_level": {"over_the_film's_valence_edge_eV": 2.58, "share_on_the_guest": 0.67}, "lowest_empty_level": {"over_the_film's_valence_edge_eV": 4.32, "share_on_the_guest": 0.5}, "atoms_within_3.6_Å_of_the_guest_xyz": "O -0.85 -1.25 -1.54; O 1.53 -1.25 -0.97; O -0.95 -1.03 1.71; Si 0.55 -1.96 -2.11; O 0.28 0.91 2.91; H 2.75 -0.04 1.59; Si -0.86 -0.21 3.16; Si -2.50 -1.52 -1.53; O -2.79 -1.88 0.03; Si 2.84 -1.83 -0.10; Si -2.06 -2.28 1.42; H -3.09 0.84 -1.35"}}}, "+2": {"mean_from_its_crystal_eV": {"r²SCAN": 0.83, "r²SCAN+rVV10": 0.62, "PBEsol": 0.7}, "mean_from_the_free_atom_eV": {"r²SCAN": -0.88, "r²SCAN+rVV10": -1.19, "PBEsol": -1.02, "HSE06": -1.29, "DD-PBE0": -2.39}, "r²SCAN_lowest_sites": {"cell 1": {"from_its_crystal_eV": 0.89, "charge_correction_in_that_eV": 2.06, "film's_bonds_changed": "none", "neighbours_Å": "O 2.03, O 2.11, O 2.19, H 2.22, O 2.27, O 2.31", "guest's_Bader_charge_e": 1.78, "cell's_moment_μB": 0, "atoms_within_3.6_Å_of_the_guest_xyz": "O -1.73 0.82 0.66; O -0.76 -1.07 -1.65; O 0.01 -1.73 1.34; H 1.65 1.33 -0.65; O 1.45 -1.62 -0.65; O 0.25 1.04 2.04; H 0.61 0.93 -2.12; C 1.04 1.71 -1.49; H 0.30 2.43 -1.15; Si -1.38 0.88 2.31; Si 1.46 -2.34 0.84; Si 0.57 -2.03 -2.02; Si -2.40 -1.38 -1.92; Si -3.29 0.82 0.00; O -3.13 -0.04 -1.36; O -1.65 -0.58 2.95; Si -1.21 -2.08 2.46; O 2.63 -1.66 1.69; O 2.79 0.96 1.98"}, "cell 2": {"from_its_crystal_eV": 0.54, "charge_correction_in_that_eV": 2.03, "film's_bonds_changed": "none", "neighbours_Å": "O 2.05, O 2.09, O 2.11, O 2.15, O 2.19, O 2.23", "guest's_Bader_charge_e": 1.77, "cell's_moment_μB": 0, "atoms_within_3.6_Å_of_the_guest_xyz": "O -1.22 -1.34 0.96; O 1.51 1.40 -0.36; O -0.43 -0.57 -1.99; O 0.41 1.12 1.79; O 1.14 -1.80 0.49; O -1.41 1.43 -0.97; Si 0.05 -2.13 1.72; Si -0.84 0.97 -2.45; Si 1.31 2.30 1.04; O 0.43 -1.19 2.98; O -3.20 0.24 0.50; Si 1.95 1.77 -1.93; O 0.54 1.75 -2.73; Si -2.89 -1.25 1.02; Si 1.83 -2.66 -0.77; Si 0.23 0.40 3.31; Si -2.90 1.67 -0.20; Si -0.59 -2.15 -2.57; O 0.67 -2.90 -1.87"}, "cell 3": {"from_its_crystal_eV": 1.05, "charge_correction_in_that_eV": 1.97, "film's_bonds_changed": "none", "neighbours_Å": "O 2.03, O 2.10, O 2.11, O 2.14, O 2.17", "guest's_Bader_charge_e": 1.78, "cell's_moment_μB": 0, "atoms_within_3.6_Å_of_the_guest_xyz": "O -1.36 0.74 1.31; O -1.07 0.16 -1.80; O 0.35 -1.89 0.88; O 2.05 -0.14 0.61; O 1.30 0.62 -1.62; O -2.15 -1.61 0.68; Si 0.27 0.08 -2.81; Si 1.90 -1.58 1.46; Si 2.74 0.46 -0.80; Si -2.80 -0.14 0.96; Si -1.07 -2.63 1.36; O -3.29 0.44 -0.46; Si -2.67 0.72 -1.94; H 0.70 -2.31 -2.41; Si -1.26 1.86 2.57"}}}}, "run_times": ["the guest's starting places, by geometry alone, 3 runs: 51 to 53 s each on 4 vCPUs (Intel Xeon).", "relaxations with a learned potential, and not DFT, 18 runs (145 atoms): 9 to 44 s each on one shared H100.", "relaxations at each charge, in r²SCAN at the searches' cutoff, in our DFT code, 3 runs (145 atoms): 1,347 to 1,647 s each on 8 vCPUs (AMD EPYC).", "single points in r²SCAN, then r²SCAN+rVV10, then PBEsol, with the search for lower states, in our DFT code, 12 runs (144 to 145 atoms): 53 to 407 s each on 8 vCPUs (AMD EPYC, AMD EPYC 9755, Intel Xeon).", "single points in HSE06, then DD-PBE0, with the search for lower states, in our DFT code, 3 runs (144 atoms): 16 to 21 s each on one H200.", "single points in HSE06, then DD-PBE0, with the search for lower states, in our DFT code, 8 runs (145 atoms): 16 to 45 s each on one H100.", "relaxations of the film with the guest taken out, in r²SCAN at the searches' cutoff, in our DFT code, 3 runs (144 atoms): 388 to 824 s each on 4 vCPUs (AMD EPYC, Intel Xeon).", "single points in r²SCAN, with the search for lower states, in our DFT code, 3 runs (144 atoms): 85 to 201 s each on 8 vCPUs (AMD EPYC, Intel Xeon).", "single points in HSE06, then DD-PBE0, with the search for lower states, in our DFT code (145 atoms): 343 s on 16 vCPUs (Intel Xeon).", "the free atom in r²SCAN, in our DFT code (1 atoms): 39 s on 8 vCPUs (AMD EPYC).", "the free atom in r²SCAN+rVV10, in our DFT code (1 atoms): 51 s on 8 vCPUs (AMD EPYC).", "the free atom in PBEsol, in our DFT code (1 atoms): 7 s on 8 vCPUs (AMD EPYC).", "the free atom in HSE06, in our DFT code (1 atoms): 27 s on 8 vCPUs (AMD EPYC).", "the free atom in DD-PBE0, in our DFT code (1 atoms): 108 s on 8 vCPUs (Intel Xeon).", "the guest's own crystal, relaxed in r²SCAN, in our DFT code (2 atoms): 18 s on 8 vCPUs (AMD EPYC).", "the guest's own crystal, relaxed in r²SCAN+rVV10, in our DFT code (2 atoms): 13 s on 8 vCPUs (AMD EPYC).", "the guest's own crystal, relaxed in PBEsol, in our DFT code (2 atoms): 9 s on 8 vCPUs (AMD EPYC)."]}